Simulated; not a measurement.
{"fragment": "OOH", "formula": "HO2", "covered_by": "acac*, 3 in the cell, or 1.9 a nm²", "abbreviations": {"acac": "acetylacetonate, C5H7O2"}, "face": "Rh(111)", "about": "Part of a network of reactions for the thermal atomic layer deposition of Rh on itself. The slab was cut from the crystal at rev-vdW-DF2's lattice (a = 3.811 Å), and is 6.6 Å thick, with its lowest 50% of atoms held. In rev-vdW-DF2's tests of this slab with Cl, CO and an adatom, a finer k-mesh than the energies' moved an energy of adsorption by up to 0.01 eV (0.6%), a wider cell (where the site was the same) by 0.04 eV (2.1%), and more held layers by 0.06 eV (3.0%), where the percentages are of those energies' mean size. The clean slab has no moment in rev-vdW-DF2, but r²SCAN+rVV10 has a magnetic state that is 3 meV an atom lower, which isn't used.", "method": "Plane-wave PAW DFT in our DFT code. rev-vdW-DF2 made the structures and vibrations, from starts that learned potentials proposed, and r²SCAN+rVV10, optB88-vdW and RPBE are single points on those structures. optB88-vdW is close kin to rev-vdW-DF2, so their agreement shows little. RPBE has no dispersion, so it binds large fragments too weakly, to the slab and to each other. A star marks what is adsorbed. Energies are electronic, with no zero-point energy unless they say so. PET-MAD ran with D3 dispersion. The slab is Rh100, with its lowest 50 atoms held, in a cell of 1.57 nm² by 25 Å, with a dipole correction. Its k-mesh is 2×2 shifted for structures and 3×3 for energies, which are extrapolated from a Gaussian smearing of 0.2 eV. Each energy had a search for lower electronic states. rev-vdW-DF2's also tested for a magnet, and the other methods have spin only where it found one. In a bond or a structure the slab's atoms are marked (s) and the layer's (l), and z is from the slab's highest atom under the layer alone. Atoms count as bonded within 1.22 times the sum of their covalent radii plus 0.1 Å, and hollows of different stacking aren't told apart. The layer's copies are spectators, and whatever the equation names is added to them. Every structure has that same count, which stay whole on the slab but are arranged anew, and its energy is taken against the layer alone, as its own search arranged it, which needn't be the lowest way. What is added can squeeze the spectators into the rest of a small cell, which can cost more than on a wide face at this coverage. Only a metal atom that is added, bare or in a complex, may bond to spectators, and not if one of its ligands is their like. Any other bond to one counts as another species, and so as another step. Whether such a layer would form, or last at a process's temperature, isn't tested here.", "the_layer_alone_in_rev-vdW-DF2": {"copies_by_their_bonds": {"C to 1 Rh (×3); O to 1 Rh; O to 2 Rh": 3}}, "known_errors": ["Against 9 binding energies of H, O and small molecules on Ru, Rh and Ir, derived from measurements, the mean absolute error was 0.33 eV (29% of the mean size) in rev-vdW-DF2, 0.49 (43%) in r²SCAN+rVV10, 0.33 (29%) in optB88-vdW and 0.29 (25%) in RPBE. In rev-vdW-DF2, all of them were too strong. RPBE's error is mostly that of NH₃ and two alkanes, which it binds too weakly or not at all. In rev-vdW-DF2, 7 differences between them of over 0.2 eV (0.61 on average) were 25% off, and 100% had the right sign. So rev-vdW-DF2 missed our pass mark (0.2 eV and 25%, with differences under 50% off and 85% right in sign). Trends between faces are barely tested. No measured case had a halogen, a precursor or a large ligand, or was on Mo or a compound.", "That check is of clean faces. Among spectators only two values were checked, water's binding among O on Ru and CO's barrier to burning among O on Rh (with 0.44 of a layer, against the measured 0.5), and the mean absolute error was 0.18 eV (20% of the mean size) in rev-vdW-DF2, 0.33 (37%) in r²SCAN+rVV10, 0.18 (21%) in optB88-vdW and 0.27 (30%) in RPBE. These are too few for a pass.", "A lower arrangement may exist. A fragment that is no step's reactant has seldom had such a start.", "Of 161 random states and tops on covered faces, a search twice as long from another seed found one lower by over 0.1 eV for 29 (18%), by 1.12 eV at most, and only a higher one for 25. It found one for 1 of the 2 that had none.", "In 14 random cases with no spin in the narrower cells, VASP's r²SCAN+rVV10 gave the saddles' heights over their two ends within 0.008 eV of this program's on average (1.0% of their mean size), and 0.04 eV at worst."], "search": "The learned potential PET-MAD relaxed 73 starts, and then 32 changes to the lowest. Some were set aside, as it broke up (24 starts); it bonded to a spectator (5 starts). Another learned potential relaxed the lowest again. DFT relaxed 4 of the proposed structures.", "outcome": "No minimum was found in which it and the layer both stay whole, with no bond between them that would count as another species. In rev-vdW-DF2 the lowest of the starts that broke gave OH* + O*.", "run_times": ["a search for a fragment's layers with the learned potential PET-MAD (226 atoms): 5,466 s on 16 vCPUs (AMD EPYC).", "anneals by molecular dynamics, and relaxations with a learned potential, and not DFT (142 atoms): 129 s on one shared H100.", "relaxations with a learned potential, and not DFT, 2 runs (142 to 145 atoms): 2 s each on one shared H100.", "rev-vdW-DF2 relaxation of a slab in our DFT code, 8 runs (142 to 145 atoms): 173 to 783 s each on 16 vCPUs (AMD EPYC, Intel Xeon).", "a run of our DFT code that needed more memory (142 atoms): 953 s on 16 vCPUs (AMD EPYC).", "rev-vdW-DF2 single point on a slab in our DFT code, with a search for lower electronic states (142 atoms): 484 s on 32 vCPUs (AMD EPYC).", "a search for a fragment's poses with the learned potential PET-MAD (103 atoms): 483 s on 16 vCPUs (Intel Xeon).", "a search for a fragment's poses among spectators with the learned potential PET-MAD (145 atoms): 1,206 s on 16 vCPUs (Intel Xeon).", "rev-vdW-DF2 single point on a slab in our DFT code, with a search for lower electronic states, 2 runs (142 atoms): 87 to 978 s each on 16 vCPUs (AMD EPYC).", "r²SCAN+rVV10 single point on a slab in our DFT code, with a search for lower electronic states (142 atoms): 516 s on 16 vCPUs (AMD EPYC).", "optB88-vdW single point on a slab in our DFT code, with a search for lower electronic states (142 atoms): 153 s on 16 vCPUs (AMD EPYC).", "RPBE single point on a slab in our DFT code, with a search for lower electronic states (142 atoms): 143 s on 16 vCPUs (AMD EPYC)."]}